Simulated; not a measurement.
{"formula": "PbUO4", "space_group": "Pbcm", "property": "point defect", "of": {"defect": "U on Pb's site"}, "method": {"name": "HSE06 supercell at one k-point, with the atoms held where r²SCAN left them after a search in PBEsol, and corrected for its size", "program": "VASP 6.6.1, with our DFT code for the band gap and the permittivities, and pydefect 0.10.1 for the correction"}, "notes": ["Charges from +4 to −2 were calculated, in a supercell of 48 atoms whose images lie 9.7 Å apart. There, at one mean-value k-point, away from Γ, VASP relaxed 41 defect structures with PBEsol, and then, with r²SCAN, the best at each charge that the defect held. A relaxation stops, often at its first step in the second functional, once it is predicted to gain under 4 meV more in the first or 8 meV in the second, and that gain is counted. One that runs out of steps may have up to 50 meV left. The size correction (after Kumagai and Oba) uses a static permittivity of 24 to 52 by axis.", "Where U has a partly filled d or f shell, its levels are less sure, since its structures and spins come from semilocal functionals, and a hybrid too can misplace such a shell. Much of the conduction-band bottom lies on U, whose 5f levels r²SCAN misplaces, so the defect's levels are less sure than usual.", "Each charge's spin was chosen at a k-point that splits degenerate levels, and in PBEsol unless another came close there, so a higher one may be the true one. Only the nearest neighbours are listed, so longer bonds may be left out.", "In such a compound of Pb, HSE06's gap may be too wide as well as too narrow, and the levels' depths err with it.", "The remaining notes are on the crystal's structure and ground state.", "Where empty 5f levels set the gap, that in r²SCAN can be far narrower than a hybrid functional's, and we haven't tested it against measurement.", "With spin–orbit coupling a gap in r²SCAN is usually too narrow, so it needn't be nearer the real one than the gap without."], "caution": "Some of these results are doubtful; see the notes after them.", "structure": {"cell": {"a": 5.586, "b": 7.98, "c": 8.248}, "sites": [["Pb", "4d", 0.4947, 0.2049, 0.25], ["U", "4a", 0, 0, 0], ["O", "4c", 0.8425, 0.25, 0], ["O", "4d", 0.1357, 0.0395, 0.25], ["O", "8e", 0.2963, 0.0863, 0.5782]], "relaxed_in": "r²SCAN", "starting_structure": "a calculated one from the Materials Project"}, "values": {"host_band_gap_eV": 3.14, "stable_charges": [4, 3, 2, -1, -2], "further_charges_may_be_stable": true, "transition_levels": [{"charges": "+4/+3", "above_valence_band_eV": 0.5, "below_conduction_band_eV": 2.64}, {"charges": "+3/+2", "above_valence_band_eV": 1.49, "below_conduction_band_eV": 1.65}, {"charges": "+2/-1", "above_valence_band_eV": 1.8, "below_conduction_band_eV": 1.33}, {"charges": "-1/-2", "above_valence_band_eV": 1.95, "below_conduction_band_eV": 1.19}]}, "ground_state": {"method": "r²SCAN", "program": "our DFT code", "energy_above_hull_meV_per_atom": 0, "magnetic_order": "none"}, "notes_on_the_results": {"notes": ["VASP then ran HSE06 on seven of the defect's structures and on the perfect cell, with the atoms held. Those are the states that were stable in r²SCAN or might become so, with any other spin that lay lowest in PBEsol but that neither of the two could hold, and the hybrid hasn't tested any other charge. The valence-band top is the perfect cell's highest level, moved by r²SCAN's step from its k-point to the true top, and the gap of 3.1 eV is HSE06's by our DFT code. These values leave out spin–orbit coupling, which narrows the ground state's gap by 0.31 eV.", "As the Fermi level rises through the gap, the defect's charge goes from +4 to +3, then +2, then −1, then −2. (+4/+3) lies 0.50 eV above the valence-band top and 2.64 eV below the conduction-band bottom. (+3/+2) lies 1.49 eV above the valence-band top and 1.65 eV below the conduction-band bottom. (+2/−1) lies 1.80 eV above the valence-band top and 1.33 eV below the conduction-band bottom. It takes more than one electron at once (negative U), and there the charge +1 lies 0.01 eV higher and 0 lies 0.16 eV higher. (−1/−2) lies 1.95 eV above the valence-band top and 1.19 eV below the conduction-band bottom.", "Counting from the valence-band top, the study from r²SCAN's energies, in the same gap, has (+4/+3) at 0.78 eV; (+3/+2) at 1.55 eV; (+2/+1) at 1.77 eV; (+1/−1) at 1.84 eV; (−1/−2) at 1.99 eV.", "At a charge of +4, it has 5 O at 2.07 to 2.14 Å, where Pb had 5 O at 2.40 to 2.86 Å. At a charge of +3, with one unpaired electron and 90% of the atoms' spin on one U, it has 5 O at 2.13 to 2.25 Å, where Pb had 5 O at 2.40 to 2.86 Å. At a charge of +2, with two unpaired electrons and 95% of the atoms' spin on one U, it has 5 O at 2.26 to 2.36 Å, where Pb had 5 O at 2.40 to 2.86 Å. At a charge of −1, with five unpaired electrons and 92% of the atoms' spin on four U, it has 7 O at 2.15 to 2.70 Å, where Pb had 5 O at 2.40 to 2.86 Å, and lies 0.4 Å off the site. At a charge of −2, with six unpaired electrons and 92% of the atoms' spin on five U, it has 7 O at 2.16 to 2.73 Å, where Pb had 5 O at 2.40 to 2.86 Å, and lies 0.4 Å off the site.", "At a charge of +4, HSE06 leaves a force of 1.1 eV/Å, net of any in the perfect cell, on an atom, so that state might gain up to some tenths of an eV by relaxing."], "on_the_method": {"known_error": "This sort of defect wasn't checked systematically, but donors' levels deeper than 0.1 eV were 0.3 eV from measured ones on average, and anion vacancies' 0.5 eV."}}, "run_times": {"this_property": ["Our DFT code, r²SCAN single point (24 atoms, 24 k-points): 27 s on 4 vCPUs (AMD EPYC).", "Our DFT code, HSE06 single point (24 atoms, 36 k-points): 97 s on 16 vCPUs (AMD EPYC).", "Our DFT code, r²SCAN single point with band energies (24 atoms, 54 k-points, bands at 4 k-points): 12 s on 4 vCPUs (AMD EPYC).", "Our DFT code, r²SCAN DFPT Γ-point phonons, permittivity and Born charges with their ground state (24 atoms, 48 k-points, 192-point k-mesh for the field's response in a reduced basis): 17 min on 16 vCPUs (AMD EPYC).", "pydefect, finite-size charge corrections, 44 runs: 2 to 3 s each on 4 vCPUs, summing to 94 s.", "Its runs, timed or not, include those on the perfect crystal, and the semilocal search for the defect's structures."]}}